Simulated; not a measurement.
{"formula": "CaCd2P2", "space_group": "P-3m1", "property": "Seebeck coefficient against doping and temperature", "of": {"carriers": "electrons"}, "method": {"name": "Boltzmann equation at a constant relaxation time, on HSE06's bands with spin–orbit coupling, as our own script fitted them to its levels and r²SCAN's", "program": "The DFT code and BoltzTraP2 26.3.1", "known_error": "In our only tests with gaps over 1 eV in r²SCAN, on three oxides and TiCoSb, whose gaps reach 2.2 eV, it fell short of all 14 measured coefficients, typically by a third."}, "notes": ["BoltzTraP2 interpolated the bands from 292 k-points that symmetry leaves distinct, and misses further points near the edges by about 1 meV.", "Each mass is that of one parabolic band with as many electrons and the same conductivity or Seebeck coefficient.", "The values without an axis are for grains of all orientations side by side.", "While one sign of carrier conducts, the coefficient depends on how the relaxation time changes with energy, and not on its length. The second set of values has scattering in proportion to the density of states, which in doped crystals missed measurements by more, nearly always falling short, and sometimes had the wrong sign.", "Doping only moves the Fermi level in the static crystal's bands, which is crude at 10²¹ per cm³. Phonon drag and polarons are left out, and whether the crystal can be so doped or so heated isn't calculated.", "The remaining notes are on the crystal's structure and ground state.", "The gap in r²SCAN is typically 20 to 30% too narrow, by our tests."], "caution": "Some of these results are doubtful; see the notes after them.", "structure": {"cell": {"a": 4.288, "c": 7.043}, "sites": [["Ca", "1a", 0, 0, 0], ["Cd", "2d", "1/3", "2/3", 0.3617], ["P", "2d", "1/3", "2/3", 0.7592]], "relaxed_in": "r²SCAN", "starting_structure": "a measured one from the Crystallography Open Database"}, "values": {"net_doping_per_cm3": [1e+18, 1e+19, 1e+20, 1e+21], "seebeck_coefficient_microvolt_per_K": {"300 K": [-252, -87, -84, null], "600 K": [-371, -205, -158, -85], "900 K": [-517, -337, -222, -118]}, "seebeck_coefficient_with_scattering_by_density_of_states_microvolt_per_K": {"300 K": [-208, -37, 37, null], "600 K": [-282, -95, 29, -16], "900 K": [-358, -166, -14, -12]}, "seebeck_coefficient_by_axis_microvolt_per_K": {"a": {"300 K": [-258, -95, -85, null], "600 K": [-384, -217, -162, -87], "900 K": [-532, -350, -229, -120]}, "c": {"300 K": [-238, -64, -80, null], "600 K": [-331, -159, -130, -65], "900 K": [-455, -276, -181, -96]}}, "conductivity_over_relaxation_time_1e18_per_ohm_m_s": {"300 K": [0.2, 2.0, 11, null], "600 K": [0.17, 1.6, 10, 71], "900 K": [0.12, 1.2, 9.2, 67]}, "conductivity_over_relaxation_time_by_axis_1e18_per_ohm_m_s": {"a": {"300 K": [0.21, 2.2, 14, null], "600 K": [0.2, 1.9, 13, 95], "900 K": [0.15, 1.5, 12, 90]}, "c": {"300 K": [0.17, 1.4, 4.3, null], "600 K": [0.12, 0.99, 4.2, 22], "900 K": [0.07, 0.62, 3.7, 21]}}, "undoped_seebeck_coefficient_microvolt_per_K": {"900 K": -411}, "undoped_seebeck_coefficient_with_scattering_by_density_of_states_microvolt_per_K": {"900 K": -852}, "undoped_seebeck_coefficient_by_axis_microvolt_per_K": {"a": {"900 K": -534}, "c": {"900 K": -27}}, "undoped_conductivity_over_relaxation_time_1e18_per_ohm_m_s": {"900 K": 0.00028}, "undoped_conductivity_over_relaxation_time_by_axis_1e18_per_ohm_m_s": {"a": {"900 K": 0.00032}, "c": {"900 K": 0.0002}}, "undoped_carriers_of_each_sign_per_cm3": {"900 K": 1600000000000000.0}, "fermi_level_above_the_conduction_band_bottom_eV": {"300 K": [0.0, 0.11, 0.29, null], "600 K": [-0.08, 0.07, 0.25, 0.48], "900 K": [-0.21, -0.02, 0.19, 0.46]}, "conductivity_mass_in_electron_masses": {"300 K": [0.14, 0.14, 0.26, null], "600 K": [0.16, 0.18, 0.28, 0.4], "900 K": [0.23, 0.24, 0.31, 0.42]}, "seebeck_mass_in_electron_masses": {"300 K": [0.15, 0.14, 0.64, null], "600 K": [0.19, 0.23, 0.71, 1.5], "900 K": [0.4, 0.46, 0.84, 1.5]}, "highest_power_factor_over_relaxation_time_1e10_W_per_m_K2_s": {"300 K": 16, "600 K": 52, "900 K": 93}, "doping_at_that_power_factor_per_cm3": {"300 K": 4e+20, "600 K": 7e+20, "900 K": 9e+20}, "seebeck_coefficient_at_that_power_factor_microvolt_per_K": {"300 K": -67, "600 K": -99, "900 K": -122}, "with_a_coefficient_of_at_least_100_microvolt_per_K": {"highest_power_factor_over_relaxation_time_1e10_W_per_m_K2_s": {"300 K": 1.7, "600 K": 52}, "doping_at_that_power_factor_per_cm3": {"300 K": 4e+18, "600 K": 7e+20}, "seebeck_coefficient_at_that_power_factor_microvolt_per_K": {"300 K": -144, "600 K": -100}}, "gap_of_these_bands_eV": 1.58}, "ground_state": {"method": "r²SCAN", "program": "dft", "energy_above_hull_meV_per_atom": 0, "magnetic_order": "none"}, "notes_on_the_results": {"notes": ["The bands are r²SCAN's, corrected by a fit to HSE06's own levels at 64 k-points. Near the edges the fit misses a point that is left out of it by about 8 meV, on average.", "The bands have a gap of 1.58 eV, against a gap of 1.32 eV in r²SCAN with spin–orbit coupling.", "Within 0.3 eV of their bottom, the conduction bands have minima at Γ (one valley) and at Γ (one valley, 0.25 eV higher).", "The undoped values hang on the gap, and the coefficient above all on the assumption that electrons and holes have the same relaxation time. At 900 K they hold only for a perfect crystal, since a real one's defects can outnumber so few carriers. At 900 K the coefficient can be tens of μV/K off, since the sums count no state over 18 kT from the Fermi level. At 300 and 600 K the gap is too wide for the sums to give them.", "A null Seebeck coefficient at one doping is where the Fermi level would lie over 0.5 eV beyond the gap, which wasn't calculated.", "The highest power factor is sought among the dopings of 10¹⁷ to 10²¹ per cm³ that give the coefficient the carriers' own sign, and leave the Fermi level within 0.5 eV of the gap. At 300 and 600 K its coefficient is under 100 μV/K in size, so the carriers' own conduction of heat would leave a poor thermoelectric."]}, "run_times": {"this_property": ["r²SCAN+SOC single point with band energies, 3 runs (5 atoms, 108 k-points): from 9 s (bands at 54 k-points) to 15 s (bands at 142 k-points) on 16 vCPUs (AMD EPYC), summing to 36 s.", "r²SCAN+SOC single point with band energies, 5 runs (5 atoms, 108 k-points): from 7 s (bands at 8 k-points) to 13 s (bands at 18 k-points) on 4 vCPUs (AMD EPYC), summing to 47 s.", "Gaussian-process model of a hybrid's correction to the bands, 4 runs: 1 to 2 s each on 4 vCPUs (AMD EPYC), summing to 5 s.", "HSE06+SOC single point with band energies, 3 runs (5 atoms, 75 k-points, light settings): from 38 s (bands at 16 k-points) to 47 s (bands at 20 k-points) on 16 vCPUs (AMD EPYC), summing to 2.1 min.", "BoltzTraP2, band interpolation and Boltzmann transport (5 atoms, 7 bands, 292 irreducible k-points): 23 s on 4 vCPUs (AMD EPYC).", "BoltzTraP2, band interpolation and search for valleys (5 atoms, 7 bands, 292 irreducible k-points): 19 s on 4 vCPUs (AMD EPYC).", "Together these used 49 vCPU-minutes."]}}